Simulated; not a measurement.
{"formula": "CuAl0.375Ga0.625Te2", "space_group": "I-42d", "property": "random alloy", "of": {"alloy": "CuAl1-xGaxTe2", "x": 0.625}, "method": {"name": "r²SCAN+rVV10 on a special quasirandom cell of 96 atoms, at 0 K and without the entropy of mixing; the gap is HSE06's without spin–orbit coupling, self-consistent on one k-point, plus what a dense mesh adds in the end members, and with degenerate band edges averaged", "program": "The DFT code, and icet 4.0 for the arrangement", "known_error": "In our tests on 14 alloys of tetrahedral semiconductors, the gap (with spin–orbit coupling, where that was calculated) was on average 0.2 eV narrower than the measured one (mostly at low temperature); outside the nitrides the bowing was on average 0.1 eV off, and usually too small; and six alloys' interaction parameters lay on average 0.03 eV from those fitted to phase diagrams, usually above."}, "notes": ["A point with no name holds a band edge of an end member, and in the alloy may lie on a valley's slope.", "The distances are means over each shared site's 4 nearest atoms.", "The formation energy is relative to fcc Cu, fcc Al, α-Ga and trigonal Te.", "Coordinates of k are in the reciprocal axes of the conventional cell."], "structure": {"cell": {"a": 6.006, "c": 11.955}, "sites": [["Cu", "4a", 0, 0, 0], [{"Al": 0.375, "Ga": 0.625}, "4b", 0, 0, 0.5], ["Te", "8d", 0.2392, 0.25, 0.125]], "relaxed_in": "r²SCAN+rVV10", "starting_structure": "one between the relaxed CuAlTe2 and CuGaTe2, both begun in the structure of CuAlTe2, which is a calculated one from the Materials Project"}, "values": {"band_gap_eV": 1.62, "band_gap_with_spin_orbit_eV": 1.45, "gap_type": "direct", "valence_top_at": "Γ", "conduction_bottom_at": "Γ", "gaps_to_the_conduction_edge_at_other_points_eV": {"zone-boundary point k = (0.5, 0.5, 0)": 1.74, "near k = (0.06, 0, 1)": 1.88}, "bowing_at_this_x_eV": 0.41, "end_members_gaps_in_this_structure_eV": {"CuAlTe2": 2.27, "CuGaTe2": 1.39}, "mixing_energy_meV_per_atom": 0.5, "interaction_parameter_eV_per_shared_site": 0.008, "formation_energy_eV_per_atom": -0.349, "density_g_per_cm3": 5.74, "volume_Å3_per_atom": 26.95, "volume_above_vegards_law_percent": 0.0, "mean_nearest_neighbour_distances_Å": {"Al–Te": 2.63, "Ga–Te": 2.64}}, "ground_state": {"method": "r²SCAN+rVV10", "program": "dft", "energy_above_hull_meV_per_atom": 0}, "notes_on_the_results": {"notes": ["The gap with spin–orbit coupling is HSE06's, less the 0.17 eV that the coupling takes from r²SCAN+rVV10's gap in this cell.", "The structure is the supercell's average, in CuAlTe2's symmetry, and the atoms lie up to 0.02 Å from its sites. A learned potential took the relaxation's first steps, and DFT finished it."]}, "run_times": {"this_property": ["r²SCAN+rVV10 single point, 4 runs (8 atoms): from 4 s (32 k-points) to 13 s (96 k-points) on 4 vCPUs (AMD EPYC), summing to 31 s.", "r²SCAN+rVV10 relaxation (8 atoms, 75 k-points, 5 steps): 21 s on 4 vCPUs (AMD EPYC).", "r²SCAN+rVV10 single point with band energies, 3 runs (8 atoms): from 8 s (75 k-points, bands at 30 k-points) to 10 s (75 k-points, bands at 49 k-points) on 4 vCPUs (AMD EPYC), summing to 26 s.", "r²SCAN+rVV10+SOC single point with band energies, 2 runs (8 atoms): 22 s (12 k-points, bands at 3 k-points) and 31 s (32 k-points, bands at 9 k-points) on 4 vCPUs (AMD EPYC).", "r²SCAN+rVV10+SOC single point with band energies (8 atoms, 32 k-points, with a search for the band edges over many further k-points): 13 s on 16 vCPUs (AMD EPYC).", "The learned potential PET-MAD, first guess at the structure, which DFT may not use (8 atoms): 11 s on 4 vCPUs (AMD EPYC).", "r²SCAN+rVV10 single point, 4 runs (8 atoms): from 11 s (96 k-points) to 17 s (256 k-points) on 4 vCPUs (AMD EPYC), summing to 59 s.", "r²SCAN+rVV10 relaxation (8 atoms, 5×5×5 k-mesh, 5 steps): 19 s on 4 vCPUs (AMD EPYC).", "r²SCAN+rVV10 relaxation (96 atoms, 2×2×2 k-mesh, 4 steps): 2.5 min on 16 vCPUs (AMD EPYC).", "r²SCAN+rVV10 single point with band energies, 3 runs (8 atoms): from 7 s (12 k-points, bands at 3 k-points) to 28 s (147 k-points, bands at 70 k-points) on 4 vCPUs (AMD EPYC), summing to 47 s.", "r²SCAN+rVV10 single point with band energies (96 atoms, 1 k-point, bands at 7 k-points): 81 s on 16 vCPUs (AMD EPYC).", "The learned potential PET-MAD, relaxations of the shaken end members, with the choice of their supercell (96 atoms): 57 s on 4 vCPUs (AMD EPYC).", "HSE06 single point with band energies, 2 runs (8 atoms, bands at 3 k-points): 37 s (12 k-points) and 43 s (75 k-points) on 16 vCPUs (AMD EPYC).", "HSE06 single point with band energies, 2 runs (8 atoms, bands at 3 k-points): 21 s (12 k-points) and 32 s (75 k-points) on 16 vCPUs (AMD EPYC).", "icet and the learned potential PET-MAD, search for a special quasirandom structure, and its relaxation to start DFT from (96 atoms): 38 s on 4 vCPUs (AMD EPYC).", "r²SCAN+rVV10+SOC single point with band energies (8 atoms, 12 k-points, bands at 3 k-points): 29 s on 4 vCPUs (AMD EPYC).", "r²SCAN+rVV10+SOC single point with band energies (96 atoms, 1 k-point, bands at 1 k-point): 2.0 min on 16 vCPUs (AMD EPYC).", "HSE06 single point with unfolded bands (96 atoms, 1 k-point, bands at 3 k-points): 71 min on 32 vCPUs (AMD EPYC).", "Together these used 41 vCPU-hours.", "Of these, the runs added for a random alloy's supercell (methods run: r²SCAN+rVV10, a learned potential, HSE06, r²SCAN+rVV10+SOC) used 40 vCPU-hours.", "A calculation may also rest on runs that weren't added for it.", "Its runs, timed or not, include those on its pure end members."]}}